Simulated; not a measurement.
{"formula": "ZnInGaO4", "space_group": "R3m", "property": "point defect", "of": {"defect": "Al on In's site"}, "method": {"name": "DD-RSH-CAM supercell at one k-point, with the atoms relaxed from where r²SCAN left them after a search in PBEsol, and corrected for its size", "program": "VASP 6.6.1, with our DFT code for the band gap and the permittivities, and pydefect 0.10.1 for the correction", "known_error": "This sort of defect wasn't checked systematically, but donors' levels deeper than 0.1 eV were 0.4 eV from measured ones on average, and anion vacancies' 0.2 eV; those tests had no relaxation in the hybrid. This method failed a later check on impurities of many sorts, though it would have passed without the cases in Ge. It missed 6 of 24 measured levels, and we allowed at most a fifth. With each missed one put at a band edge, it was off by 19% of the gap on average, and a guess of mid-gap by 28%. That leaves out 82 more, which it hadn't settled or hadn't been run for. Of the 17 in hosts other than Ge it missed 3, and was off by 14%, against that guess's 25%."}, "notes": ["Charges from +2 to −2 were calculated, in a supercell of 63 atoms whose images lie 9.9 Å apart. There, at one mean-value k-point, away from Γ, VASP relaxed 23 defect structures with PBEsol, and then, with r²SCAN, the best at each charge that the defect held. A relaxation stops, often at its first step in the second functional, once it is predicted to gain under 4 meV more in the first or 8 meV in the second, and that gain is counted. One that runs out of steps may have up to 50 meV left. The size correction (after Kumagai and Oba) uses a static permittivity of 9.4 to 13.0 by axis.", "An electron that might trap itself beside it wasn't sought. This Al has no valence electron left to give once the defect's charge is 0, so at +2 the further holes are on the host's atoms. Only the nearest neighbours are listed, so longer bonds may be left out.", "The remaining notes are on the crystal's structure and ground state.", "The gap of an oxide of Zn, Cd, In or tetravalent Sn in r²SCAN is often half the real one."], "caution": "Some of these results are doubtful; see the notes after them.", "structure": {"cell": {"a": 3.311, "c": 25.764}, "sites": [["Zn", "3a", 0, 0, 0], ["In", "3a", 0, 0, 0.2157], ["Ga", "3a", 0, 0, 0.4316], ["O", "3a", 0, 0, 0.0977], ["O", "3a", 0, 0, 0.3553], ["O", "3a", 0, 0, 0.5074], ["O", "3a", 0, 0, 0.9235]], "relaxed_in": "r²SCAN", "starting_structure": "a calculated one from the Materials Project"}, "values": {"stable_charges": null, "transition_levels": null}, "ground_state": {"method": "r²SCAN", "program": "our DFT code", "energy_above_hull_meV_per_atom": 22, "magnetic_order": "none"}, "notes_on_the_results": {"notes": ["The defect's levels aren't settled, since the search for a trapped hole found only one that has at most a quarter of its orbital on any one atom, and whose depth this method can't give. What follows is what came out all the same, and none of it is settled.", "VASP then relaxed the perfect cell and two of the defect's structures in DD-RSH-CAM, on the same lattice. The perfect cell's atoms moved by up to 0.02 Å, which gained 0.05 eV, and the defect's structures were given the same moves beforehand. The valence-band top is the perfect cell's highest level, moved by r²SCAN's step from its k-point to the true top. The gap of 4.47 eV is DD-RSH-CAM's by our DFT code on r²SCAN's structure, plus the 0.05 eV by which relaxing widened it at the cell's k-point. DD-RSH-CAM's share of exact exchange falls from 100% at short range to 24% at long range, which is the inverse of the crystal's electronic permittivity, and is half way between at 0.3 Å.", "As the Fermi level rises through the gap, the defect's charge goes from +2 to 0. (+2/0) lies 1.30 eV above the valence-band top and 3.17 eV below the conduction-band bottom. It takes more than one electron at once, and there the charge +1 lies at most 1.30 eV higher (which is what a free hole adds to the charge of 0), so the size of any negative U isn't known.", "Counting from the valence-band top, the study from r²SCAN's energies, in HSE06's gap of 3.0 eV, has no level in the gap.", "At a charge of 0, it has 6 O at 1.98 to 2.02 Å, where In had 6 O at 2.18 Å. At a charge of +2, it has 6 O at 1.83 to 2.04 Å, where In had 6 O at 2.18 Å, and lies 0.3 Å off the site, and one O atom has moved 0.8 Å towards the defect's site, and two O have formed a bond of 1.53 Å.", "The defect's own relaxation in DD-RSH-CAM gained 0.09 eV at +2 and 0.02 eV at 0.", "No functional gave this defect settled charges or levels, so there are none to compare.", "Across a series of dopants on In's site in this crystal, r²SCAN, HSE06 and DD-RSH-CAM only partly agree on the trend of the levels that all three give as values. Among 10 dopants, 23 pairs of those levels have the same charges and lie at least 5% of the gap apart in some functional, and all three put 18 of these pairs in the same order. That leaves out any level that one of them doesn't settle, on which they may agree less. On whether a dopant can turn positive, negative, both or neither anywhere in the gap, they agree for 10 of the 11 whose stable charges all three give."]}, "run_times": {"this_property": ["Our DFT code, r²SCAN DFPT permittivity and Born charges with their ground state (7 atoms, 256 k-points, further k-points of its own for the field's response): 12 s on 16 vCPUs (AMD EPYC).", "Our DFT code, RPA@r²SCAN dielectric matrix at one q-point with its ground state (7 atoms, 16 k-points, 732 empty bands, 150 eV screening cutoff): 9 s on 4 vCPUs (AMD EPYC).", "Our DFT code, DD-RSH-CAM single point (7 atoms, 121 k-points): 15 s on 16 vCPUs (AMD EPYC).", "Our DFT code, DD-RSH-CAM's screened stand-in single point with band energies (7 atoms, 121 k-points, bands at 3 k-points): 36 s on 16 vCPUs (AMD EPYC).", "Our DFT code, r²SCAN single point (7 atoms, 121 k-points): 4 s on 4 vCPUs (AMD EPYC).", "Our DFT code, HSE06 single point with band energies (7 atoms, 121 k-points, bands at 3 k-points): 31 s on 16 vCPUs (AMD EPYC).", "Our DFT code, r²SCAN single point with band energies (7 atoms, 432 k-points, bands at 4 k-points): 5 s on 4 vCPUs (AMD EPYC).", "Our DFT code, r²SCAN DFPT Γ-point phonons, permittivity and Born charges with their ground state (7 atoms, 256 k-points, further k-points of its own for the field's response): 15 s on 16 vCPUs (AMD EPYC).", "pydefect, finite-size charge corrections, 26 runs: 2 to 4 s each on 4 vCPUs, summing to 61 s.", "Its runs, timed or not, include those on the perfect crystal, and the semilocal search for the defect's structures."]}}